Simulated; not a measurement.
{"formula": "TaSb3S8", "space_group": "R-3m", "property": "Bader charges", "method": {"name": "r²SCAN+rVV10, with Bader's analysis of the density", "program": "our DFT code", "known_error": "In our tests on over 100 crystals, our DFT code's and VASP's mean charges of an element differed by 0.01 e in the median, and by about 0.3 e at most, in perchlorates, where our DFT code's match a calculation with all the electrons."}, "notes": ["Sites are numbered by element in the order of the structure's list, and are given only where an element's atoms differ by 0.05 e or more.", "A Bader charge is not an oxidation state: in a salt it's usually smaller, and in an alloy it also counts how the atoms share the space.", "Our own script averages the atoms' charges, and gives any maximum of the density on a bond between two like atoms of a non-metal or metalloid to those atoms.", "Electrons between the atoms, as in an electride, count as an atom's unless the density has a maximum there.", "The values leave out spin–orbit coupling."], "values": {"mean_charges_e": {"Ta": 2.11, "Sb": 1.45, "S": -0.81}, "charges_of_unlike_sites_e": {"S1": -0.76, "S2": -0.82}, "mean_basin_volumes_Å3": {"Ta": 12.3, "Sb": 17.4, "S": 27.3}}, "structure": {"cell": {"a": 7.429, "c": 17.785}, "sites": [["Ta", "3a", 0, 0, 0], ["Sb", "9e", 0.5, 0, 0], ["S", "6c", 0, 0, 0.2465], ["S", "18h", 0.1561, 0.8439, 0.0798]], "relaxed_in": "r²SCAN+rVV10", "starting_structure": "a calculated one from the Alexandria database"}, "ground_state": {"method": "r²SCAN+rVV10", "program": "our DFT code", "energy_above_hull_meV_per_atom": 50, "magnetic_order": "none"}, "run_times": {"this_property": ["Our DFT code, r²SCAN+rVV10 single point with Bader charges (12 atoms, 7×7×7 k-mesh): 15 s on 16 vCPUs (AMD EPYC)."]}}